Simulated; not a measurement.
{"formula": "Cs4Th2(P2S6)3", "space_group": "P-1", "property": "spin–orbit splittings at the band edges", "method": {"name": "r²SCAN with spin–orbit coupling", "program": "dft", "known_error": "In our tests on 11 semiconductors with no atom heavier than tellurium, r²SCAN's split-off energies were typically 5% under the measured ones (in Carrier and Wei, arXiv:cond-mat/0403409), while its gaps are usually too narrow, and its spin splittings have had only one test against measurement (Sakano et al., arXiv:1205.3005)."}, "notes": ["The bands, and so the gap, were made self-consistent with spin–orbit coupling, with no atom moved.", "The crystal has an inversion, which with time reversal keeps every level twofold, so no band's spins are split.", "Coordinates of k are in the reciprocal axes of the conventional cell.", "The remaining notes are on the crystal's structure and ground state.", "The gap in r²SCAN+rVV10 is typically 20 to 30% too narrow, by our tests."], "values": {"r²SCAN_gap_without_the_coupling_eV": 2.73, "r²SCAN_gap_with_the_coupling_eV": 2.74, "valence_top_at": "zone-boundary point k = (0, 0, 0.5)", "conduction_bottom_at": "near k = (0.25, −0.54, 0)", "valence_spin_splitting_meV": 0, "valence_spin_splitting_coefficient_α_eV_Å": 0, "conduction_spin_splitting_meV": 0, "conduction_spin_splitting_coefficient_α_eV_Å": 0}, "structure": {"cell": {"a": 12.304, "b": 12.456, "c": 12.501, "alpha": 114.53, "beta": 102.61, "gamma": 100.06}, "sites": [["Cs", "2i", 0.0994, 0.0662, 0.2596], ["Cs", "2i", 0.1247, 0.3523, 0.8961], ["Cs", "2i", 0.1681, 0.7294, 0.5538], ["Cs", "2i", 0.3515, 0.4269, 0.271], ["Th", "2i", 0.3528, 0.8205, 0.0027], ["Th", "2i", 0.3883, 0.2145, 0.6778], ["P", "2i", 0.2158, 0.0473, 0.9894], ["P", "2i", 0.2223, 0.3681, 0.5509], ["P", "2i", 0.2334, 0.6974, 0.1858], ["P", "2i", 0.2993, 0.5304, 0.7433], ["P", "2i", 0.3164, 0.0844, 0.8739], ["P", "2i", 0.3551, 0.8622, 0.3586], ["S", "2i", 0.1121, 0.1529, 0.0235], ["S", "2i", 0.1193, 0.4004, 0.4303], ["S", "2i", 0.1319, 0.5822, 0.2198], ["S", "2i", 0.1454, 0.8615, 0.8751], ["S", "2i", 0.1495, 0.2312, 0.5871], ["S", "2i", 0.155, 0.7725, 0.0863], ["S", "2i", 0.1718, 0.5811, 0.8108], ["S", "2i", 0.2027, 0.0549, 0.7136], ["S", "2i", 0.2637, 0.9674, 0.4465], ["S", "2i", 0.3377, 0.0718, 0.1414], ["S", "2i", 0.3548, 0.6321, 0.1089], ["S", "2i", 0.368, 0.3284, 0.5129], ["S", "2i", 0.3975, 0.4594, 0.8376], ["S", "2i", 0.3995, 0.6818, 0.7518], ["S", "2i", 0.4177, 0.97, 0.8629], ["S", "2i", 0.4266, 0.2586, 0.9503], ["S", "2i", 0.4442, 0.7863, 0.4492], ["S", "2i", 0.4647, 0.9395, 0.2892]], "relaxed_in": "r²SCAN+rVV10", "starting_structure": "a calculated one from the Materials Project"}, "ground_state": {"method": "r²SCAN+rVV10", "program": "dft", "energy_above_hull_meV_per_atom": 0, "magnetic_order": "none"}, "notes_on_the_results": {"notes": ["Without the coupling, neither edge is a threefold level that lies clear of the other bands, so no split-off energy is given."]}, "run_times": {"this_property": ["r²SCAN single point, 2 runs (60 atoms): 15 s (8 k-points) and 29 s (3×3×3 k-mesh) on 16 vCPUs (AMD EPYC).", "r²SCAN single point with band energies, 3 runs (60 atoms, 8 k-points): from 63 s (bands at 30 k-points) to 70 s (bands at 65 k-points) on 16 vCPUs (AMD EPYC), summing to 3.4 min.", "r²SCAN+SOC single point with band energies (60 atoms, 8 k-points, with a search for the band edges over many further k-points): 2.2 min on 16 vCPUs (AMD EPYC).", "Together these used 1.7 vCPU-hours."]}}